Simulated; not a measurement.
{"formula": "Tl2HgSnCl4", "space_group": "C2/m", "property": "electric field gradients and quadrupole couplings", "method": {"name": "r²SCAN+rVV10", "program": "dft", "known_error": "These runs use's own PAW data, which differ from the ground state's."}, "notes": ["The gradients are for atoms at rest. Vzz is the tensor's principal value of largest size. A coupling is the size of eQVzz/h, for the isotope's tabulated quadrupole moment Q (Stone, IAEA, INDC(NDS)-0833, 2021). A site's number counts its element's sites in the structure's order.", "Spin–orbit coupling is left out, which can move the gradients at and beside Tl, Hg and Sn. In our tests it moved some heavy elements' by next to nothing, and Bi's in Bi₂Se₃ by over half.", "We haven't compared a gradient at Tl and Hg with measurement, so the known error doesn't cover it.", "The remaining notes are on the crystal's structure and ground state.", "Without spin–orbit coupling, the gap in r²SCAN+rVV10 of a halide of Tl or Pb is typically about 10% too narrow.", "With spin–orbit coupling a gap in r²SCAN+rVV10 is usually too narrow, so it needn't be nearer the real one than the gap without."], "caution": "Some of these results are doubtful; see the notes after them.", "structure": {"cell": {"a": 12.806, "b": 4.343, "c": 8.909, "beta": 110.51}, "sites": [["Tl", "4i", 0.3072, 0, 0.7966], ["Hg", "2a", 0, 0, 0], ["Sn", "2d", 0, 0.5, 0.5], ["Cl", "4i", 0.1252, 0, 0.4369], ["Cl", "4i", 0.3544, 0, 0.18]], "relaxed_in": "r²SCAN+rVV10", "starting_structure": "a calculated one from the Alexandria database"}, "values": {"sites": {"Tl": {"Vzz_1e21_V_per_m2": 4.6, "asymmetry": 0.23}, "Hg": {"Vzz_1e21_V_per_m2": -2.59, "asymmetry": 0.73, "Vzz_axis": "at 82° to its shortest bond (to Tl)", "isotope": "201Hg", "quadrupole_coupling_size_MHz": 24.2, "highest_NQR_line_MHz": 13.1}, "Sn": {"Vzz_1e21_V_per_m2": 3.9, "asymmetry": 0.91}, "Cl1": {"Vzz_1e21_V_per_m2": -4.51, "asymmetry": 0.63, "isotope": "35Cl", "quadrupole_coupling_size_MHz": 8.91, "highest_NQR_line_MHz": 4.74}, "Cl2": {"Vzz_1e21_V_per_m2": 3.59, "asymmetry": 0.23, "isotope": "35Cl", "quadrupole_coupling_size_MHz": 7.09, "highest_NQR_line_MHz": 3.58}}}, "ground_state": {"method": "r²SCAN+rVV10", "program": "dft", "energy_above_hull_meV_per_atom": 57, "magnetic_order": "none"}, "notes_on_the_results": {"notes": ["Where the asymmetry is near 1, Vzz's sign and axis say little."]}, "run_times": {"this_property": ["r²SCAN+rVV10 single point with electric field gradients (8 atoms, 200 k-points): 31 s on 4 vCPUs (Intel Xeon)."]}}